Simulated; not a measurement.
{"formula": "SrSn3Br8", "space_group": "R-3m", "property": "band gap", "method": {"name": "HSE06, without phonons or spin–orbit coupling, but for the values that name the coupling", "program": "dft", "known_error": "In our tests on 31 oxides and halides of Zn, Cd, Ga, In, Ge, Sn or Sb, HSE06's gap was nearly always narrower than the measured one, by 0.55 eV on average."}, "notes": ["The change that spin–orbit coupling makes to the gap is from HSE06 made self-consistent with it.", "Coordinates of k are in the reciprocal axes of the conventional cell."], "structure": {"cell": {"a": 8.805, "c": 18.485}, "sites": [["Sr", "3a", 0, 0, 0], ["Sn", "9e", 0.5, 0, 0], ["Br", "6c", 0, 0, 0.2455], ["Br", "18h", 0.1642, 0.8358, 0.58]], "relaxed_in": "r²SCAN+rVV10", "starting_structure": "a calculated one from the Alexandria database"}, "values": {"band_gap_eV": 2.92, "gap_type": "indirect", "valence_top_at": "zone-boundary point k = (0, 0.5, 1)", "conduction_bottom_at": "zone-boundary point k = (0, 0, 1.5)", "least_direct_gap_eV": 3.16, "least_direct_gap_at": "zone-boundary point k = (0, 0, 1.5)", "band_gap_with_spin_orbit_eV": 2.86, "least_direct_gap_with_spin_orbit_eV": 3.09}, "ground_state": {"method": "r²SCAN+rVV10", "program": "dft", "energy_above_hull_meV_per_atom": 52, "band_gap_eV": 2.42, "band_gap_with_spin_orbit_eV": 2.37, "magnetic_order": "none"}, "run_times": {"this_property": ["HSE06 single point with band energies, 2 runs (12 atoms): 11 s (16 k-points, bands at 1 k-point) and 40 s (3×3×3 k-mesh, bands at 3 k-points) on 16 vCPUs.", "HSE06+SOC single point with band energies (12 atoms, 16 k-points, bands at 1 k-point): 2.1 min on 16 vCPUs (Intel Xeon).", "Together these used 47 vCPU-minutes."]}}